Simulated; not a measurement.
{"material": "Li(110) on Nb-ended NbB₂(0001) (aluminium diboride structure)", "family": "metal films on borides", "design": {"metal": "Li(110)", "substrate": "NbB2(0001):Nb"}, "interface": "Li(110) on Nb-ended NbB₂(0001) (aluminium diboride structure)", "metal_structure": "bcc", "model": "A clean film on a clean face, at 0 K. It is strained to a common cell with at least six of its atoms to a layer, and never to a smaller one or a multiple of that, even where the two lattices match, so it usually meets the face at many different sites. The work of adhesion is the work to part them, or twice the metal's surface energy if that is less. The contact angle follows from it by the Young–Dupré equation.", "method": "r²SCAN+rVV10 with PAW at 450 eV, in the DFT code. The learned potential PET-MAD searched for the face's reconstruction and the film's placing, and DFT relaxed the lowest that it found, with the ceramic's lower half held and the film's outer layers rigid. There is no dipole correction. Each material's crystal and surface energy, and an insulator's band edges, were calculated once beforehand, and aren't among this design's timed runs.", "check_against_measurements": {"summary": "The work of adhesion was compared with published wetting, mostly read at second hand (Samsonov 1973, Passerone 2006 and 2007, and others). Nearly all is of liquid drops, whose works were divided by 0.78, the median ratio of the liquids' measured tensions to the calculated surface energies. On 18 pairs, changes were 1.21 J/m² off, against 1.36 for predicting none. All 18 were calculated to wet fully, though 13 were measured at over 90°, perhaps on oxidised faces. Each value is then twice the metal's surface energy, whatever the substrate. With one disputed pair, Cu on TiB₂, the method is no better than predicting no change. The height is unchecked. Those pairs are all on TiB₂, ZrB₂ and HfB₂, so the other borides are unchecked, as are films of Sb, Bi and compounds.", "properties": {"work of adhesion": {"bar": "missed, with an error in a change of 1.21 J/m² where at most 0.45 was allowed, and 55% of signs right where 80% were needed", "least_change_taken_as_resolved": "1.3 J/m²"}}}, "caution": "Some of these results are doubtful; see the notes after them.", "work_of_adhesion_J_per_m2": 1.1, "work_to_part_J_per_m2": 2.32, "work_to_part_before_sides_relax_J_per_m2": 2.41, "work_to_part_by_PET_MAD_J_per_m2": 2.08, "given_back_as_sides_relax_J_per_m2": {"film": 0.07, "ceramic": 0.01}, "contact_angle_degrees": 0, "metal_surface_energy_J_per_m2": 0.55, "ceramic_surface_energy_mean_of_both_faces_J_per_m2": 3.32, "first_layer_above_highest_ceramic_atom_angstrom": 2.49, "first_layer_to_nearest_ceramic_atom": {"Li–B": {"least_angstrom": 3.99, "mean_angstrom": 4.02, "film_atoms": 10, "film_atoms_near_the_least": 10, "near_means_within_angstrom": 0.35}, "Li–Nb": {"least_angstrom": 3.03, "mean_angstrom": 3.05, "film_atoms": 10, "film_atoms_near_the_least": 10, "near_means_within_angstrom": 0.35}}, "in_the_top_angstrom_of_a_cell_of_the_bare_face": "1 Nb", "area_angstrom2": 83.2, "film_principal_strains": [0.0342, -0.0572], "angle_as_laid_between_film_shortest_in_plane_bond_and_face_shortest_repeat_degrees": 15.3, "k_mesh": [3, 3, 1], "structure_relaxed_by_PET_MAD": {"cell_angstrom": [[-1.55, 8.053, 0.0], [-9.299, -5.369, 0.0], [0.0, 0.0, 29.291]], "elements": ["B", "B", "B", "B", "B", "B", "B", "B", "B", "B", "B", "B", "B", "B", "B", "B", "B", "B", "B", "B", "Nb", "Nb", "Nb", "Nb", "Nb", "Nb", "Nb", "Nb", "Nb", "Nb", "B", "B", "B", "B", "B", "B", "B", "B", "B", "B", "B", "B", "B", "B", "B", "B", "B", "B", "B", "B", "Nb", "Nb", "Nb", "Nb", "Nb", "Nb", "Nb", "Nb", "Nb", "Nb", "B", "B", "B", "B", "B", "B", "B", "B", "B", "B", "B", "B", "B", "B", "B", "B", "B", "B", "B", "B", "Nb", "Nb", "Nb", "Nb", "Nb", "Nb", "Nb", "Nb", "Nb", "Nb", "Li", "Li", "Li", "Li", "Li", "Li", "Li", "Li", "Li", "Li", "Li", "Li", "Li", "Li", "Li", "Li", "Li", "Li", "Li", "Li", "Li", "Li", "Li", "Li", "Li", "Li", "Li", "Li", "Li", "Li", "Li", "Li", "Li", "Li", "Li", "Li", "Li", "Li", "Li", "Li"], "positions_angstrom": [[-7.75, -0.895, 5.5], [-9.299, 1.789, 5.5], [-4.65, -0.895, 5.5], [-6.2, 1.789, 5.5], [-7.75, 4.474, 5.5], [-3.1, 1.789, 5.5], [-4.65, 4.474, 5.5], [-9.299, -3.58, 5.5], [-1.55, 4.474, 5.5], [-3.1, 7.158, 5.5], [-6.199, -1.79, 5.5], [-7.749, 0.894, 5.5], [-4.65, 6.263, 5.5], [-4.65, 0.894, 5.5], [-6.199, 3.579, 5.5], [-1.55, 0.894, 5.5], [-3.1, 3.579, 5.5], [-9.299, 3.579, 5.5], [-9.299, -1.79, 5.5], [-1.55, 6.263, 5.5], [-7.749, -2.685, 7.157], [-9.299, -0.0, 7.157], [-6.199, 5.368, 7.157], [-6.199, -0.0, 7.157], [-7.749, 2.684, 7.157], [-3.1, -0.0, 7.157], [-4.65, 2.684, 7.157], [-1.55, 8.053, 7.157], [-1.55, 2.684, 7.157], [-3.1, 5.368, 7.157], [-7.749, -0.895, 8.788], [-9.299, 1.79, 8.788], [-4.65, -0.895, 8.788], [-6.199, 1.79, 8.788], [-6.199, -3.579, 8.788], [-3.1, 1.79, 8.788], [-4.65, 4.474, 8.788], [-9.299, -3.579, 8.788], [-1.55, 4.474, 8.788], [-1.55, -0.895, 8.788], [-6.199, -1.79, 8.788], [-7.749, 0.895, 8.788], [-3.1, -1.79, 8.788], [-4.65, 0.895, 8.788], [-6.199, 3.579, 8.788], [-1.55, 0.895, 8.788], [-3.1, 3.579, 8.788], [-7.749, -4.474, 8.788], [-9.299, -1.79, 8.788], [-1.55, 6.264, 8.788], [-7.748, -2.683, 10.462], [-9.298, 0.002, 10.463], [-4.648, -2.682, 10.462], [-6.198, 0.001, 10.462], [-7.748, 2.686, 10.461], [-3.098, 0.002, 10.463], [-4.648, 2.686, 10.462], [0.001, 0.002, 10.463], [-1.548, 2.686, 10.463], [-3.098, 5.371, 10.463], [-7.749, -0.895, 12.127], [-9.299, 1.789, 12.127], [-4.648, -0.895, 12.126], [-6.198, 1.789, 12.125], [-6.199, -3.58, 12.124], [-3.099, 1.791, 12.127], [-4.649, 4.475, 12.126], [-9.3, -3.579, 12.128], [-1.55, 4.475, 12.129], [-1.548, -0.894, 12.129], [-6.199, -1.788, 12.134], [-7.749, 0.895, 12.135], [-4.649, 6.266, 12.137], [-4.648, 0.896, 12.135], [-6.198, 3.581, 12.133], [-1.548, 0.896, 12.138], [-3.099, 3.582, 12.137], [-9.298, 3.58, 12.134], [-9.299, -1.788, 12.137], [-1.55, 6.265, 12.139], [-7.748, -2.688, 13.675], [-9.296, -0.001, 13.68], [-6.202, 5.367, 13.675], [-6.197, -0.001, 13.676], [-7.744, 2.682, 13.673], [-3.099, 0.003, 13.68], [-4.65, 2.685, 13.676], [-1.545, 8.054, 13.68], [-1.552, 2.686, 13.679], [-3.103, 5.371, 13.679], [-10.916, 4.511, 16.129], [-9.259, 7.107, 16.11], [-6.15, 7.1, 16.124], [-12.371, 1.828, 16.124], [-7.792, 4.401, 16.124], [-4.687, 4.47, 16.124], [-10.88, -0.828, 16.123], [-9.258, 1.785, 16.133], [-7.718, 9.79, 16.131], [-13.979, 4.501, 16.147], [-12.449, 6.391, 18.873], [-9.564, 7.362, 18.892], [-6.58, 8.215, 18.828], [-12.875, 3.496, 18.818], [-9.895, 4.333, 18.841], [-7.001, 5.268, 18.824], [-13.401, 0.592, 18.803], [-10.488, 1.349, 18.836], [-7.517, 2.28, 18.823], [-4.545, 3.032, 18.82], [-11.611, 4.926, 21.334], [-8.666, 5.731, 21.334], [-5.722, 6.537, 21.334], [-12.076, 1.973, 21.334], [-9.132, 2.778, 21.334], [-6.187, 3.584, 21.334], [-12.541, -0.98, 21.334], [-9.596, -0.174, 21.334], [-8.202, 8.684, 21.334], [-14.556, 4.121, 21.334], [-12.851, 6.0, 23.791], [-9.906, 6.805, 23.791], [-6.962, 7.61, 23.791], [-13.316, 3.047, 23.791], [-10.371, 3.852, 23.791], [-7.427, 4.658, 23.791], [-13.781, 0.094, 23.791], [-10.836, 0.899, 23.791], [-7.892, 1.705, 23.791], [-4.947, 2.51, 23.791]]}, "structure_relaxed_by_DFT": {"cell_angstrom": [[-1.55, 8.053, 0.0], [-9.299, -5.369, 0.0], [0.0, 0.0, 29.291]], "elements": ["B", "B", "B", "B", "B", "B", "B", "B", "B", "B", "B", "B", "B", "B", "B", "B", "B", "B", "B", "B", "Nb", "Nb", "Nb", "Nb", "Nb", "Nb", "Nb", "Nb", "Nb", "Nb", "B", "B", "B", "B", "B", "B", "B", "B", "B", "B", "B", "B", "B", "B", "B", "B", "B", "B", "B", "B", "Nb", "Nb", "Nb", "Nb", "Nb", "Nb", "Nb", "Nb", "Nb", "Nb", "B", "B", "B", "B", "B", "B", "B", "B", "B", "B", "B", "B", "B", "B", "B", "B", "B", "B", "B", "B", "Nb", "Nb", "Nb", "Nb", "Nb", "Nb", "Nb", "Nb", "Nb", "Nb", "Li", "Li", "Li", "Li", "Li", "Li", "Li", "Li", "Li", "Li", "Li", "Li", "Li", "Li", "Li", "Li", "Li", "Li", "Li", "Li", "Li", "Li", "Li", "Li", "Li", "Li", "Li", "Li", "Li", "Li", "Li", "Li", "Li", "Li", "Li", "Li", "Li", "Li", "Li", "Li"], "positions_angstrom": [[-7.75, -0.895, 5.5], [-9.299, 1.789, 5.5], [-4.65, -0.895, 5.5], [-6.2, 1.789, 5.5], [-7.75, 4.474, 5.5], [-3.1, 1.789, 5.5], [-4.65, 4.474, 5.5], [-9.299, -3.58, 5.5], [-1.55, 4.474, 5.5], [-3.1, 7.158, 5.5], [-6.199, -1.79, 5.5], [-7.749, 0.894, 5.5], [-4.65, 6.263, 5.5], [-4.65, 0.894, 5.5], [-6.199, 3.579, 5.5], [-1.55, 0.894, 5.5], [-3.1, 3.579, 5.5], [-9.299, 3.579, 5.5], [-9.299, -1.79, 5.5], [-1.55, 6.263, 5.5], [-7.749, -2.685, 7.157], [-9.299, -0.0, 7.157], [-6.199, 5.368, 7.157], [-6.199, -0.0, 7.157], [-7.749, 2.684, 7.157], [-3.1, -0.0, 7.157], [-4.65, 2.684, 7.157], [-1.55, 8.053, 7.157], [-1.55, 2.684, 7.157], [-3.1, 5.368, 7.157], [-7.749, -0.895, 8.788], [-9.299, 1.79, 8.788], [-4.65, -0.895, 8.788], [-6.199, 1.79, 8.788], [-6.199, -3.579, 8.788], [-3.1, 1.79, 8.788], [-4.65, 4.474, 8.788], [-9.299, -3.579, 8.788], [-1.55, 4.474, 8.788], [-1.55, -0.895, 8.788], [-6.199, -1.79, 8.788], [-7.749, 0.895, 8.788], [-3.1, -1.79, 8.788], [-4.65, 0.895, 8.788], [-6.199, 3.579, 8.788], [-1.55, 0.895, 8.788], [-3.1, 3.579, 8.788], [-7.749, -4.474, 8.788], [-9.299, -1.79, 8.788], [-1.55, 6.264, 8.788], [-7.75, -2.686, 10.446], [-9.3, -0.001, 10.446], [-4.65, -2.685, 10.446], [-6.2, -0.001, 10.446], [-7.75, 2.683, 10.446], [-3.1, -0.001, 10.447], [-4.65, 2.683, 10.446], [-0.001, -0.001, 10.447], [-1.551, 2.683, 10.447], [-3.1, 5.368, 10.447], [-7.75, -0.896, 12.116], [-9.3, 1.788, 12.116], [-4.65, -0.896, 12.117], [-6.2, 1.788, 12.114], [-6.201, -3.581, 12.114], [-3.101, 1.789, 12.117], [-4.651, 4.474, 12.116], [-9.301, -3.58, 12.117], [-1.552, 4.474, 12.118], [-1.551, -0.894, 12.12], [-6.2, -1.791, 12.122], [-7.749, 0.892, 12.122], [-4.65, 6.264, 12.126], [-4.649, 0.893, 12.124], [-6.199, 3.578, 12.121], [-1.55, 0.893, 12.127], [-3.1, 3.579, 12.125], [-9.3, 3.576, 12.123], [-9.3, -1.792, 12.124], [-1.551, 6.262, 12.126], [-7.75, -2.689, 13.635], [-9.297, -0.002, 13.64], [-6.204, 5.366, 13.636], [-6.199, -0.002, 13.638], [-7.746, 2.681, 13.634], [-3.102, 0.002, 13.644], [-4.652, 2.684, 13.637], [-1.547, 8.052, 13.644], [-1.552, 2.685, 13.64], [-3.104, 5.369, 13.642], [-10.926, 4.503, 16.136], [-9.281, 7.126, 16.108], [-6.169, 7.111, 16.138], [-12.392, 1.821, 16.143], [-7.797, 4.422, 16.129], [-4.688, 4.482, 16.137], [-10.872, -0.826, 16.126], [-9.276, 1.797, 16.138], [-7.732, 9.805, 16.149], [-13.99, 4.511, 16.158], [-12.476, 6.395, 18.85], [-9.557, 7.331, 18.878], [-6.596, 8.187, 18.815], [-12.91, 3.49, 18.796], [-9.922, 4.32, 18.828], [-7.006, 5.237, 18.816], [-13.401, 0.575, 18.791], [-10.499, 1.335, 18.801], [-7.537, 2.252, 18.806], [-4.58, 3.018, 18.803], [-11.603, 4.935, 21.313], [-8.659, 5.74, 21.313], [-5.714, 6.545, 21.313], [-12.068, 1.982, 21.313], [-9.124, 2.787, 21.313], [-6.179, 3.592, 21.313], [-12.533, -0.971, 21.313], [-9.589, -0.166, 21.313], [-8.194, 8.693, 21.313], [-14.548, 4.129, 21.313], [-12.843, 6.009, 23.769], [-9.899, 6.814, 23.769], [-6.954, 7.619, 23.769], [-13.308, 3.056, 23.769], [-10.364, 3.861, 23.769], [-7.419, 4.666, 23.769], [-13.773, 0.103, 23.769], [-10.828, 0.908, 23.769], [-7.884, 1.714, 23.769], [-4.939, 2.519, 23.769]]}, "work_of_adhesion_is_capped": "The calculated work to part is larger than the metal's own work of cohesion, so the work of adhesion is the latter. The work to part is the interface's, and a margin of under about 0.1 J/m² doesn't settle which would break first.", "notes_on_the_results": {"warnings": ["The first layer's atoms have moved sideways against one another by 1.1 Å in rms, so that layer has turned or rearranged under the rest of the film, and the results are for that structure. In PET-MAD this placing takes 2.08 J/m² to part, against a median of 1.99 for all 16."]}, "run_times": ["search of a film's placings with PET-MAD (130 atoms): 66 s on 16 vCPUs (AMD EPYC).", "r²SCAN+rVV10 relaxation of a slab, 5 runs (40 to 130 atoms): 51 to 159 s each on 16 vCPUs (AMD EPYC)."]}